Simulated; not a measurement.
{"formula": "HfTa2Fe9", "space_group": "R-3m", "property": "orbital make-up of the electronic states", "method": {"name": "r²SCAN, with Löwdin's projections of the states", "program": "our DFT code", "known_error": "In our tests on 61 crystals, our DFT code and VASP agreed within 0.05 eV on a centre and 1 point on a share nine times in ten, but another choice of orbitals often changes a share by 10 to 60% of itself, and typically moves a centre by 0.1 eV, or by 0.3 for an early metal's d and 0.7 for a metal's p."}, "notes": ["Our DFT code projects the states on free atoms' orbitals, made orthogonal by Löwdin's method, and our own script averages over energy, so counts and shares are approximate.", "A shell's centre is the mean energy of the middle 80% of its filled states, over all its element's atoms, and its marks are the means around their 10% and 90% points. Its count includes its share of the bonds, so a formally empty shell has one too.", "Energies are from the Fermi level, and states are counted down to −12 eV, or −17 for Hf 5d and Ta 5d. A shell may have gaps between its marks, so its centre is a mean and needn't be a level. Weight in a distant band can pull a mark far out, and the centre too.", "Densities of states are of both spins, and are converged to about 5%, except beside narrow peaks and in dips. Those at the Fermi level are averaged over about 0.1 eV, so beside a steep edge they take in its tail.", "The rest of the states lies in shells that aren't named, such as most elements' outer s, or in no orbital, as between the atoms. Most metals' empty p shells aren't projected on, so their neighbours' counts and shares take in part of that weight.", "These states are calculated without spin–orbit coupling, which would split Hf 5d and Ta 5d.", "The remaining notes are on the crystal's structure and ground state.", "r²SCAN puts the magnetic metals Cr, Fe and Co too low in energy beside many of their compounds, so one that has been made can seem unstable, most of all where that element is among its competing phases.", "r²SCAN can give a metal moments that are too large, or that the real one lacks, and can choose the wrong order."], "values": {"filled_shells": {"Hf 5d": {"electrons_per_atom": 3.1, "centre_eV": -2.64, "lower_mark_eV": -5.0, "upper_mark_eV": -0.9}, "Ta 5d": {"electrons_per_atom": 4.1, "centre_eV": -2.8, "lower_mark_eV": -5.0, "upper_mark_eV": -0.8}, "Fe 3d": {"electrons_per_atom": 6.8, "centre_eV": -2.69, "lower_mark_eV": -4.6, "upper_mark_eV": -1.0}}, "states_at_the_fermi_level_per_eV_per_atom": 0.51, "mean_states_per_eV_per_atom_in_ranges_from_the_fermi_level": {"−1.5 to 0 eV": 0.93, "−0.3 to 0 eV": 0.45, "0 to 0.3 eV": 0.85, "0 to 1.5 eV": 0.95}, "shares_at_the_fermi_level_percent": {"Fe 3d": 60, "Ta 5d": 23, "Hf 5d": 5, "the rest": 12}, "states_at_the_fermi_level_per_eV_per_atom_of_its_element": {"Hf 5d": 0.32, "Ta 5d": 0.71, "Fe 3d": 0.41}}, "structure": {"cell": {"a": 4.864, "c": 23.532}, "sites": [["Hf", "3a", 0, 0, 0], ["Ta", "6c", 0, 0, 0.1431], ["Fe", "3b", 0, 0, 0.5], ["Fe", "6c", 0, 0, 0.3331], ["Fe", "18h", 0.1654, 0.8346, 0.2483]], "relaxed_in": "r²SCAN", "starting_structure": "a calculated one from the Alexandria database"}, "ground_state": {"method": "r²SCAN", "program": "our DFT code", "energy_above_hull_meV_per_atom": 37, "magnetic_order": "ferrimagnetic"}, "notes_on_the_results": {"notes": ["Within 1.5 eV of the Fermi level the density of states, per eV and atom and averaged over about 0.1 eV, is highest (1.80) at the lower end of that range. Within 1.5 eV of the Fermi level it is lowest (0.44) at −0.15 eV."]}, "run_times": {"this_property": ["Our DFT code, r²SCAN single point with density of states (12 atoms, 9×9×9 k-mesh, 16×16×16 k-mesh for the density of states, spin-polarised): 86 s on 16 vCPUs (AMD EPYC)."]}}